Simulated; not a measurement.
{"formula": "Rb2Sc2UTe6", "space_group": "C2/m", "property": "altermagnetism and spin splitting", "method": {"name": "r²SCAN+rVV10", "program": "dft", "known_error": "Its classing of a given order agreed with a second analysis for all 137 antiferromagnets in our tests, so it is as sure as the calculated order and structure."}, "notes": ["These values belong to the calculated collinear order, which may well not be the real one, and another order would have others.", "In the calculated order, spins are opposed in half of the U–U pairs at 7.42 Å and in all at 7.44 Å. The real crystal's pattern can be another.", "The values leave out spin–orbit coupling.", "The remaining notes are on the crystal's structure and ground state.", "A partly filled 5f shell has several states in r²SCAN, and a calculation can end in one that is up to 0.1 eV per atom above the lowest, with another gap and another ranking of the magnetic orders.", "The moments on uranium are the spins alone, without the orbital moment, which opposes the spin and is usually as large or larger. The real moments on uranium, and their order, may be quite different, or they may vanish.", "Spin–orbit coupling, which is left out, splits the 5f bands of uranium, and may change the band gap markedly.", "With moments on an open 5f shell, the gap in r²SCAN+rVV10 was typically one to two thirds of HSE06's in our tests, both without spin–orbit coupling, which may narrow them.", "r²SCAN+rVV10 can choose the wrong magnetic order, or give one to a crystal that really has none."], "structure": {"cell": {"a": 7.44, "b": 12.834, "c": 8.924, "beta": 105.44}, "sites": [["Rb", "4g", 0, 0.1631, 0], ["Sc", "4h", 0, 0.3328, 0.5], ["U", "2c", 0, 0, 0.5], ["Te", "4i", 0.2853, 0, 0.3057], ["Te", "8j", 0.2373, 0.1707, 0.6947]], "relaxed_in": "r²SCAN+rVV10", "starting_structure": "a calculated one from the Alexandria database"}, "values": {"is_altermagnet": false, "largest_spin_moment_within_a_sphere_μB": 2.16}, "ground_state": {"method": "r²SCAN+rVV10", "program": "dft", "energy_above_hull_meV_per_atom": 18, "magnetic_order": "antiferromagnetic"}, "notes_on_the_results": {"notes": ["It isn't an altermagnet, since a translation takes one spin's atoms to the other's, which makes the two spins' bands the same at every k-point. None of the orders that were searched is one."]}}